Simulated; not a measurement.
{"material": "Au(111) on AlN(10−10) (wurtzite structure)", "family": "metal films on covalent crystals", "design": {"metal": "Au(111)", "substrate": "AlN(10-10)"}, "interface": "Au(111) on AlN(10−10) (wurtzite structure)", "metal_structure": "fcc", "model": "A clean film on a clean face, at 0 K. It is strained to a common cell with at least six of its atoms to a layer, and never to a smaller one or a multiple of that, even where the two lattices match, so it usually meets the face at many different sites. The work of adhesion is the work to part them, or twice the metal's surface energy if that is less. The contact angle follows from it by the Young–Dupré equation.", "method": "r²SCAN+rVV10 with PAW at 450 eV, in the DFT code. The learned potential PET-MAD searched for the face's reconstruction and the film's placing, and DFT relaxed the lowest that it found, with the ceramic's lower half held and the film's outer layers rigid. There is no dipole correction. Each material's crystal and surface energy, and an insulator's band edges, were calculated once beforehand, and aren't among this design's timed runs.", "check_against_measurements": {"summary": "This method failed its check. The work of adhesion was compared with published wetting, mostly read at second hand. Nearly all is of liquid drops, whose works were divided by 0.78, the median ratio of the liquids' measured tensions to the calculated surface energies. On 27 pairs, changes were 0.65 J/m² off, where 0.45 was allowed and predicting none gives 0.61, and the values were 0.7 J/m² too high on average, perhaps because the measured faces were oxidised. Changes of metal on one crystal were 0.44 off, against 0.70, and changes of crystal 0.92, against 0.36. The angle was not scored, and the height and the barrier are unchecked. Only six of the listed crystals were compared, and no film of Sb, Bi or a compound.", "properties": {}}, "known_limit": "The work to part is the strained film's, while the metal's surface energy is the unstrained one. The contact angle, the cap on the work of adhesion and any interface energy therefore mix the two, and may be biased where the strain changes the film's area by over 5%, as it does in this cell. The size of that bias wasn't calculated.", "caution": "Some of these results are doubtful; see the notes after them.", "work_of_adhesion_J_per_m2": 1.86, "work_to_part_J_per_m2": 1.86, "work_to_part_before_sides_relax_J_per_m2": 2.55, "work_to_part_by_PET_MAD_J_per_m2": 1.25, "given_back_as_sides_relax_J_per_m2": {"film": 0.31, "ceramic": 0.39}, "contact_angle_degrees": 59, "metal_surface_energy_J_per_m2": 1.22, "ceramic_surface_energy_mean_of_both_faces_J_per_m2": 2.61, "first_layer_above_highest_ceramic_atom_angstrom": 2.18, "first_layer_to_nearest_ceramic_atom": {"Au–Al": {"least_angstrom": 2.58, "mean_angstrom": 2.79, "film_atoms": 10, "film_atoms_near_the_least": 8, "near_means_within_angstrom": 0.35}, "Au–N": {"least_angstrom": 2.17, "mean_angstrom": 2.73, "film_atoms": 10, "film_atoms_near_the_least": 5, "near_means_within_angstrom": 0.35}}, "in_the_top_angstrom_of_a_cell_of_the_bare_face": "2 N and 2 Al", "area_angstrom2": 77.1, "film_principal_strains": [0.0514, 0.0079], "angle_as_laid_between_film_shortest_in_plane_bond_and_face_shortest_repeat_degrees": 19.6, "k_mesh": [4, 3, 1], "electron_barrier_with_HSE06_edges_eV": 3.33, "ceramic_HSE06_gap_on_its_mesh_eV": 5.63, "barrier_range_over_the_middle_atoms_eV": 0.44, "barrier_definition": "The bulk's HSE06 conduction edge, lined up on the electrostatic potential at the slab's middle atoms, less the slab's r²SCAN+rVV10 Fermi level. The range is the span of those atoms' line-ups. That span is between single sites of a thin, relaxed slab, and isn't the mean's error. In 173 test designs the innermost atoms alone moved the mean by at most about 0.25 eV.", "bulk_HSE06_and_r2SCAN_edges_seconds_on_16_CPUs": 20, "structure_relaxed_by_PET_MAD": {"cell_angstrom": [[-6.206, 4.973, 0.0], [-3.103, -9.945, 0.0], [0.0, 0.0, 29.275]], "elements": ["Al", "Al", "Al", "Al", "Al", "N", "N", "N", "N", "N", "Al", "Al", "Al", "Al", "Al", "N", "N", "N", "N", "N", "Al", "Al", "Al", "Al", "Al", "N", "N", "N", "N", "N", "Al", "Al", "Al", "Al", "Al", "N", "N", "N", "N", "N", "Al", "Al", "Al", "Al", "Al", "N", "N", "N", "N", "N", "Al", "Al", "Al", "Al", "Al", "N", "N", "N", "N", "N", "Al", "Al", "Al", "Al", "Al", "N", "N", "N", "N", "N", "Al", "Al", "Al", "Al", "Al", "N", "N", "N", "N", "N", "Au", "Au", "Au", "Au", "Au", "Au", "Au", "Au", "Au", "Au", "Au", "Au", "Au", "Au", "Au", "Au", "Au", "Au", "Au", "Au", "Au", "Au", "Au", "Au", "Au", "Au", "Au", "Au", "Au", "Au", "Au", "Au", "Au", "Au", "Au", "Au", "Au", "Au", "Au", "Au"], "positions_angstrom": [[-6.206, 0.126, 5.695], [-3.103, -9.819, 5.695], [-3.103, 0.126, 5.695], [-6.206, -4.846, 5.695], [-3.103, -4.846, 5.695], [-6.206, -3.097, 5.5], [-6.206, 1.876, 5.5], [-3.103, -3.097, 5.5], [-3.103, 1.876, 5.5], [-3.103, -8.07, 5.5], [-4.654, -2.513, 6.265], [-4.654, 2.459, 6.265], [-1.551, -2.513, 6.265], [-4.654, -7.486, 6.265], [-7.757, -2.513, 6.265], [-4.654, -0.614, 6.333], [-7.757, -5.587, 6.333], [-1.551, -0.614, 6.333], [-4.654, -5.587, 6.333], [-7.757, -0.614, 6.333], [-4.654, 0.015, 8.169], [-7.757, -4.957, 8.169], [-1.551, 0.015, 8.169], [-4.654, -4.957, 8.169], [-1.551, -4.957, 8.169], [-4.654, -3.071, 8.143], [-4.654, 1.901, 8.143], [-1.552, -3.071, 8.143], [-4.654, -8.044, 8.143], [-7.757, -3.071, 8.143], [-6.206, -2.49, 9.022], [-6.206, 2.483, 9.022], [-3.103, -2.49, 9.022], [-3.103, 2.483, 9.022], [-3.103, -7.462, 9.022], [-6.206, -0.592, 9.022], [-6.206, 4.38, 9.022], [-3.103, -0.592, 9.022], [-6.206, -5.565, 9.022], [-3.103, -5.565, 9.022], [-6.202, 0.003, 10.826], [-6.204, 4.976, 10.828], [-3.1, 0.004, 10.829], [-6.208, -4.969, 10.825], [-3.1, -4.971, 10.826], [-6.203, -3.073, 10.826], [-6.203, 1.9, 10.828], [-3.102, -3.073, 10.829], [-3.101, 1.9, 10.83], [-3.099, -8.045, 10.829], [-4.654, -2.476, 11.706], [-4.653, 2.496, 11.707], [-1.55, -2.475, 11.702], [-4.65, -7.453, 11.708], [-7.752, -2.48, 11.708], [-4.652, -0.584, 11.718], [-7.757, -5.557, 11.721], [-1.548, -0.584, 11.721], [-4.656, -5.558, 11.707], [-7.751, -0.587, 11.713], [-4.649, -0.001, 13.529], [-7.755, -4.98, 13.538], [-1.542, -0.014, 13.541], [-4.661, -4.963, 13.509], [-7.752, 0.004, 13.519], [-4.662, -3.077, 13.526], [-4.65, 1.879, 13.525], [-1.553, -3.089, 13.516], [-4.647, -8.075, 13.529], [-7.744, -3.091, 13.527], [-6.204, -2.429, 14.396], [-6.206, 2.479, 14.36], [-3.107, -2.456, 14.363], [-6.199, -7.443, 14.359], [-3.092, -7.438, 14.362], [-6.203, -0.57, 14.366], [-6.199, 4.32, 14.34], [-3.099, -0.612, 14.338], [-6.198, -5.6, 14.323], [-3.109, -5.594, 14.278], [-10.364, -3.132, 16.727], [-6.132, -5.083, 16.475], [-9.352, -0.449, 16.456], [-9.235, -5.762, 16.571], [-13.26, -2.691, 16.805], [-11.371, -7.88, 16.714], [-9.229, -9.67, 16.483], [-12.381, -5.278, 16.576], [-10.72, -12.638, 16.677], [-14.179, -7.581, 16.754], [-11.448, -2.172, 19.107], [-8.634, -3.271, 19.154], [-12.001, 0.689, 19.04], [-10.738, -5.234, 18.976], [-8.034, -6.174, 19.035], [-12.788, -7.279, 19.144], [-9.913, -8.376, 19.004], [-13.472, -4.413, 19.049], [-12.277, -10.218, 19.082], [-9.506, -11.281, 19.006], [-12.468, -0.974, 21.408], [-9.675, -1.969, 21.408], [-6.883, -2.963, 21.408], [-11.847, -3.958, 21.408], [-9.055, -4.952, 21.408], [-14.019, -5.947, 21.408], [-11.227, -6.941, 21.408], [-8.434, -7.936, 21.408], [-13.399, -8.93, 21.408], [-10.606, -9.925, 21.408], [-10.192, -3.626, 23.775], [-7.4, -4.621, 23.775], [-10.813, -0.642, 23.775], [-9.572, -6.61, 23.775], [-12.985, -2.632, 23.775], [-11.744, -8.599, 23.775], [-8.951, -9.593, 23.775], [-12.364, -5.615, 23.775], [-11.123, -11.582, 23.775], [-14.537, -7.604, 23.775]]}, "structure_relaxed_by_DFT": {"cell_angstrom": [[-6.206, 4.973, 0.0], [-3.103, -9.945, 0.0], [0.0, 0.0, 29.275]], "elements": ["Al", "Al", "Al", "Al", "Al", "N", "N", "N", "N", "N", "Al", "Al", "Al", "Al", "Al", "N", "N", "N", "N", "N", "Al", "Al", "Al", "Al", "Al", "N", "N", "N", "N", "N", "Al", "Al", "Al", "Al", "Al", "N", "N", "N", "N", "N", "Al", "Al", "Al", "Al", "Al", "N", "N", "N", "N", "N", "Al", "Al", "Al", "Al", "Al", "N", "N", "N", "N", "N", "Al", "Al", "Al", "Al", "Al", "N", "N", "N", "N", "N", "Al", "Al", "Al", "Al", "Al", "N", "N", "N", "N", "N", "Au", "Au", "Au", "Au", "Au", "Au", "Au", "Au", "Au", "Au", "Au", "Au", "Au", "Au", "Au", "Au", "Au", "Au", "Au", "Au", "Au", "Au", "Au", "Au", "Au", "Au", "Au", "Au", "Au", "Au", "Au", "Au", "Au", "Au", "Au", "Au", "Au", "Au", "Au", "Au"], "positions_angstrom": [[-6.206, 0.126, 5.695], [-3.103, -9.819, 5.695], [-3.103, 0.126, 5.695], [-6.206, -4.846, 5.695], [-3.103, -4.846, 5.695], [-6.206, -3.097, 5.5], [-6.206, 1.876, 5.5], [-3.103, -3.097, 5.5], [-3.103, 1.876, 5.5], [-3.103, -8.07, 5.5], [-4.654, -2.513, 6.265], [-4.654, 2.459, 6.265], [-1.551, -2.513, 6.265], [-4.654, -7.486, 6.265], [-7.757, -2.513, 6.265], [-4.654, -0.614, 6.333], [-7.757, -5.587, 6.333], [-1.551, -0.614, 6.333], [-4.654, -5.587, 6.333], [-7.757, -0.614, 6.333], [-4.654, 0.015, 8.169], [-7.757, -4.957, 8.169], [-1.551, 0.015, 8.169], [-4.654, -4.957, 8.169], [-1.551, -4.957, 8.169], [-4.654, -3.071, 8.143], [-4.654, 1.901, 8.143], [-1.552, -3.071, 8.143], [-4.654, -8.044, 8.143], [-7.757, -3.071, 8.143], [-6.206, -2.49, 9.022], [-6.206, 2.483, 9.022], [-3.103, -2.49, 9.022], [-3.103, 2.483, 9.022], [-3.103, -7.462, 9.022], [-6.206, -0.592, 9.022], [-6.206, 4.38, 9.022], [-3.103, -0.592, 9.022], [-6.206, -5.565, 9.022], [-3.103, -5.565, 9.022], [-6.204, 0.0, 10.823], [-6.205, 4.973, 10.826], [-3.1, 0.0, 10.826], [-6.21, -4.973, 10.823], [-3.102, -4.975, 10.823], [-6.206, -3.077, 10.826], [-6.205, 1.898, 10.829], [-3.105, -3.077, 10.828], [-3.102, 1.897, 10.829], [-3.103, -8.048, 10.83], [-4.658, -2.483, 11.709], [-4.653, 2.491, 11.709], [-1.554, -2.481, 11.703], [-4.653, -7.459, 11.713], [-7.755, -2.488, 11.711], [-4.652, -0.592, 11.703], [-7.76, -5.562, 11.713], [-1.548, -0.59, 11.714], [-4.658, -5.565, 11.699], [-7.754, -0.594, 11.702], [-4.648, -0.01, 13.512], [-7.757, -4.992, 13.533], [-1.54, -0.028, 13.537], [-4.665, -4.972, 13.501], [-7.758, -0.007, 13.51], [-4.671, -3.085, 13.516], [-4.644, 1.871, 13.508], [-1.566, -3.099, 13.5], [-4.651, -8.087, 13.519], [-7.746, -3.101, 13.515], [-6.209, -2.435, 14.407], [-6.21, 2.443, 14.348], [-3.116, -2.475, 14.367], [-6.199, -7.456, 14.37], [-3.094, -7.454, 14.365], [-6.203, -0.574, 14.337], [-6.198, 4.291, 14.33], [-3.102, -0.636, 14.305], [-6.198, -5.616, 14.301], [-3.114, -5.614, 14.257], [-10.328, -3.174, 16.713], [-6.173, -5.041, 16.413], [-9.397, -0.447, 16.417], [-9.233, -5.825, 16.524], [-13.151, -2.673, 16.829], [-11.435, -7.893, 16.728], [-9.23, -9.538, 16.354], [-12.407, -5.277, 16.49], [-10.722, -12.583, 16.667], [-14.201, -7.55, 16.731], [-11.425, -2.108, 19.032], [-8.712, -3.274, 19.088], [-12.048, 0.726, 18.973], [-10.726, -5.334, 18.891], [-8.008, -6.157, 18.974], [-12.832, -7.301, 19.097], [-9.812, -8.417, 18.888], [-13.408, -4.477, 18.976], [-12.258, -10.181, 19.024], [-9.524, -11.276, 18.942], [-12.484, -0.946, 21.29], [-9.692, -1.94, 21.29], [-6.899, -2.935, 21.29], [-11.864, -3.93, 21.29], [-9.071, -4.924, 21.29], [-14.036, -5.919, 21.29], [-11.243, -6.913, 21.29], [-8.451, -7.908, 21.29], [-13.415, -8.902, 21.29], [-10.623, -9.897, 21.29], [-10.209, -3.598, 23.657], [-7.416, -4.592, 23.657], [-10.83, -0.614, 23.657], [-9.588, -6.582, 23.657], [-13.002, -2.604, 23.657], [-11.76, -8.571, 23.657], [-8.968, -9.565, 23.657], [-12.381, -5.587, 23.657], [-11.14, -11.554, 23.657], [-14.553, -7.576, 23.657]]}, "notes_on_the_results": {"warnings": ["The first layer's atoms have moved sideways against one another by 0.7 Å in rms, so that layer has turned or rearranged under the rest of the film, and the results are for that structure. In PET-MAD this placing takes 1.25 J/m² to part, against a median of 1.25 for all 16."]}, "run_times": ["search of a film's placings with PET-MAD (120 atoms): 96 s on 16 vCPUs (AMD EPYC).", "r²SCAN+rVV10 relaxation of a slab, 5 runs (40 to 120 atoms): 47 to 1,249 s each on 16 vCPUs (AMD EPYC, Intel Xeon).", "r²SCAN+rVV10 levels of a slab (120 atoms): 188 s on 16 vCPUs (Intel Xeon)."]}